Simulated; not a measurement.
{"material": "amorphous Al₂Hf₂O₇ on InAs", "family": "amorphous insulators on silicon, germanium and other cubic channels", "design": {"channel": "InAs", "host": "Al", "guest": "Hf", "share": 0.5, "nitrogen": 0}, "what": "one periodic stack of amorphous Al₂Hf₂O₇ and InAs(001), with two interfaces", "formula": "Al30Hf30In48As40O117", "method": "A stack is periodic, with two abrupt interfaces on InAs(001), and has no native oxide, interlayer, hydrogen or fixed charge. Both of the channel's faces end in In. The insulator has just enough extra anions to take the electrons of the faces' cut bonds. The insulator was melted and quenched between the faces by the learned potential PET-MAD, with every mass set to 25 u, under restraints that keep the channel whole, its back bonds free of anions, the anions apart and the film unpolarised. Then r²SCAN relaxed it for up to about eight steps at one k-point, with the channel's inner planes held, and lined up the two sides by the potentials at their atoms. The insulator's edges are medians over 6 cells of the glass alone, which PET-MAD quenched and r²SCAN relaxed. They are from PBE0 with 1/ε∞ of exact exchange, in one snapshot of PET-MAD's zero-point and 300 K vibrations. The channel's edges are HSE06's at r²SCAN's lattice, with the valence edge raised as spin–orbit coupling raises r²SCAN's. The code is our DFT code, but for the channel's lattice and spin–orbit shift and the glass's ε∞, which are VASP's.", "check_against_measurements": {"summary": "This method failed its check, against internal photoemission from one group on 12 channels and photoemission from seven groups on silicon. Between channels, a change in the insulator's conduction edge over the channel's valence edge was 0.68 eV off (root mean square), where 0.5 was allowed and predicting no change gives 0.70. A change of insulator was 0.69 eV off for electrons, against 0.64, and 0.87 for holes, against 0.92. Without silica, both were about twice as far off as predicting no change. Against internal photoemission, the conduction edges of insulators other than silica lay 0.5 eV too low on silicon, on average, and 0.5 eV too high on germanium. Barriers for holes were 0.7 eV too high on average, and Al₂O₃'s and HfO₂'s on silicon 0.9 to 2.3 eV too high. Nine of the alloy channels weren't compared, SiGe among them. The channel's gap, which the barrier for electrons subtracts, is unchecked, as are the density, the permittivity and the bonds.", "properties": {}}, "caveats": ["The potential feels no long-range field, and it sets where the ions near the interface end up, and so the interface's dipole. Melting eight pairs again in r²SCAN moved their mean barriers by up to 0.7 eV, and the standard errors leave that out.", "A stack has a gap if r²SCAN gives it over 0.3 eV at its one k-point. The others are averaged in, and the mean is unsound if they are the majority.", "By our own rule, a cell is partly crystallised if its cations' strongest Bragg peak is over half a perfect crystal's. Glassy ones have 0.15 to 0.4 of it, and some lie between.", "The hybrid's gaps of these glasses can miss those of real films by about 2 eV either way. Silica's is 9.9 eV against a measured 8.9 (Afanas'ev and Stesmans, 2000)."], "against_photoemission": "This very pair wasn't compared. In the check's Al₂O₃ on InAs, the insulator's conduction edge over the channel's valence edge is 0.26 eV above one group's measured value, and the barrier for holes is 0.80 eV above what follows from that group's gap of the insulator. This design may miss by another amount.", "this_stack": {"electron_barrier_ev": 3.55, "hole_barrier_ev": 2.856, "r2scan_gap_at_one_k_point_ev": 1.171}, "mean_of_all_stacks": {"electron_barrier_ev": 3.629, "hole_barrier_ev": 2.777, "percent_with_a_gap": 100.0}, "partly_crystallised": false, "strongest_bragg_peak_of_the_cations": 0.184, "mean_atom_of_the_channel_faces": {"bonds_to_insulator_anions": 2.438, "bonds_to_insulator_cations": 0.312, "bonds_along_the_face": 0.0, "share_with_under_four_bonds": 0.062}, "largest_force_left_ev_angstrom": 0.056, "quench_ps": 14.1, "structure_from_learned_potential": {"lattice_angstrom": [[12.219, 0.0, 0.0], [0.0, 12.219, 0.0], [0.0, 0.0, 32.507]], "sites_fractional": [["In", 0.9895, 0.9865, 0.466], ["In", 0.3025, 0.2461, 0.4933], ["In", 0.0336, 0.5051, 0.4747], ["In", 0.2406, 0.7629, 0.4589], ["In", 0.4466, 0.9919, 0.4808], ["In", 0.7868, 0.2801, 0.4695], ["In", 0.5325, 0.5318, 0.4482], ["In", 0.7511, 0.7628, 0.4557], ["As", 0.1491, 0.3655, 0.4321], ["As", 0.3846, 0.1384, 0.4263], ["As", 0.1186, 0.8873, 0.4143], ["As", 0.3699, 0.633, 0.4173], ["As", 0.6387, 0.3705, 0.4188], ["As", 0.8846, 0.1366, 0.4232], ["As", 0.6068, 0.8945, 0.424], ["As", 0.8893, 0.6239, 0.4238], ["In", 0.014, 0.2616, 0.378], ["In", 0.2581, 0.014, 0.3758], ["In", 0.9976, 0.7483, 0.3736], ["In", 0.245, 0.4928, 0.3766], ["In", 0.5034, 0.2517, 0.3742], ["In", 0.7491, 0.0038, 0.3777], ["In", 0.5066, 0.76, 0.3741], ["In", 0.7614, 0.5092, 0.3747], ["As", 0.125, 0.125, 0.3289], ["As", 0.375, 0.375, 0.3289], ["As", 0.125, 0.625, 0.3289], ["As", 0.375, 0.875, 0.3289], ["As", 0.625, 0.125, 0.3289], ["As", 0.875, 0.375, 0.3289], ["As", 0.625, 0.625, 0.3289], ["As", 0.875, 0.875, 0.3289], ["In", 0.0, 0.0, 0.2819], ["In", 0.25, 0.25, 0.2819], ["In", 0.0, 0.5, 0.2819], ["In", 0.25, 0.75, 0.2819], ["In", 0.5, 0.0, 0.2819], ["In", 0.75, 0.25, 0.2819], ["In", 0.5, 0.5, 0.2819], ["In", 0.75, 0.75, 0.2819], ["As", 0.125, 0.375, 0.2349], ["As", 0.375, 0.125, 0.2349], ["As", 0.125, 0.875, 0.2349], ["As", 0.375, 0.625, 0.2349], ["As", 0.625, 0.375, 0.2349], ["As", 0.875, 0.125, 0.2349], ["As", 0.625, 0.875, 0.2349], ["As", 0.875, 0.625, 0.2349], ["In", 0.0, 0.25, 0.1879], ["In", 0.25, 0.0, 0.1879], ["In", 0.0, 0.75, 0.1879], ["In", 0.25, 0.5, 0.1879], ["In", 0.5, 0.25, 0.1879], ["In", 0.75, 0.0, 0.1879], ["In", 0.5, 0.75, 0.1879], ["In", 0.75, 0.5, 0.1879], ["As", 0.125, 0.125, 0.141], ["As", 0.375, 0.375, 0.141], ["As", 0.125, 0.625, 0.141], ["As", 0.375, 0.875, 0.141], ["As", 0.625, 0.125, 0.141], ["As", 0.875, 0.375, 0.141], ["As", 0.625, 0.625, 0.141], ["As", 0.875, 0.875, 0.141], ["In", 0.9984, 0.0045, 0.0921], ["In", 0.253, 0.2418, 0.0913], ["In", 0.0094, 0.492, 0.0972], ["In", 0.2527, 0.7471, 0.0939], ["In", 0.5042, 0.9977, 0.0952], ["In", 0.7528, 0.2411, 0.0937], ["In", 0.4948, 0.5039, 0.0955], ["In", 0.759, 0.7452, 0.0959], ["As", 0.1209, 0.3727, 0.0461], ["As", 0.3872, 0.1161, 0.0448], ["As", 0.1378, 0.8784, 0.0468], ["As", 0.3852, 0.6304, 0.0431], ["As", 0.6158, 0.3705, 0.0519], ["As", 0.8603, 0.1127, 0.0415], ["As", 0.6448, 0.8827, 0.0522], ["As", 0.8876, 0.6164, 0.0523], ["In", 0.9533, 0.2824, 0.0073], ["In", 0.3039, 0.9582, 0.9997], ["In", 0.0015, 0.75, 0.0074], ["In", 0.2719, 0.4818, 0.0038], ["In", 0.492, 0.2672, 0.999], ["In", 0.7376, 0.9716, 0.9849], ["In", 0.5426, 0.75, 0.0037], ["In", 0.7426, 0.5, 0.0117], ["O", 0.8431, 0.3957, 0.9795], ["O", 0.903, 0.8448, 0.6726], ["Al", 0.8533, 0.036, 0.7002], ["Al", 0.9355, 0.894, 0.7818], ["O", 0.2303, 0.1432, 0.9265], ["Hf", 0.6197, 0.8071, 0.8375], ["Hf", 0.612, 0.6036, 0.6953], ["O", 0.325, 0.0908, 0.5189], ["Hf", 0.3647, 0.4324, 0.8215], ["Al", 0.9868, 0.8025, 0.6306], ["O", 0.2624, 0.6276, 0.5542], ["Hf", 0.8119, 0.5437, 0.8658], ["O", 0.9282, 0.5195, 0.7517], ["O", 0.41, 0.0039, 0.8928], ["O", 0.3374, 0.5607, 0.7696], ["O", 0.8435, 0.9446, 0.7416], ["O", 0.2967, 0.7792, 0.803], ["O", 0.1981, 0.3969, 0.8148], ["O", 0.2321, 0.5739, 0.6889], ["O", 0.3577, 0.3255, 0.7676], ["O", 0.1179, 0.6514, 0.7655], ["O", 0.0334, 0.4448, 0.6639], ["O", 0.7084, 0.3495, 0.5217], ["Al", 0.8692, 0.7379, 0.7057], ["Al", 0.1769, 0.7907, 0.7731], ["O", 0.178, 0.2292, 0.7173], ["O", 0.7399, 0.5124, 0.6833], ["O", 0.9478, 0.2365, 0.9449], ["Hf", 0.1761, 0.353, 0.6757], ["Al", 0.6191, 0.6683, 0.5316], ["O", 0.3321, 0.2358, 0.6157], ["O", 0.6893, 0.9604, 0.5874], ["Al", 0.0882, 0.8874, 0.8555], ["O", 0.3416, 0.5759, 0.8582], ["Hf", 0.6292, 0.2403, 0.5541], ["O", 0.795, 0.6469, 0.9111], ["O", 0.9647, 0.8084, 0.5373], ["O", 0.2792, 0.3662, 0.5423], ["O", 0.8904, 0.4113, 0.4902], ["O", 0.4833, 0.7248, 0.7006], ["O", 0.9908, 0.0793, 0.6938], ["Hf", 0.5898, 0.1858, 0.9147], ["O", 0.6289, 0.2892, 0.6846], ["O", 0.2805, 0.7602, 0.7289], ["Hf", 0.3811, 0.5272, 0.6524], ["O", 0.965, 0.9003, 0.8821], ["Hf", 0.8249, 0.4611, 0.5442], ["Al", 0.5277, 0.9356, 0.5842], ["O", 0.9309, 0.1429, 0.612], ["Hf", 0.7234, 0.969, 0.5234], ["Hf", 0.8174, 0.0277, 0.8745], ["O", 0.9676, 0.1258, 0.8639], ["Al", 0.2463, 0.5622, 0.9017], ["O", 0.844, 0.3229, 0.6563], ["O", 0.4435, 0.2209, 0.9384], ["O", 0.9163, 0.432, 0.8938], ["O", 0.1231, 0.5526, 0.8772], ["O", 0.5347, 0.4476, 0.8176], ["Hf", 0.2556, 0.957, 0.5476], ["O", 0.064, 0.7852, 0.9482], ["O", 0.6789, 0.5587, 0.5604], ["Al", 0.9769, 0.634, 0.7806], ["Al", 0.7544, 0.7253, 0.9524], ["O", 0.8291, 0.9185, 0.4785], ["O", 0.4427, 0.8727, 0.9747], ["O", 0.0602, 0.8345, 0.8062], ["O", 0.0887, 0.2511, 0.636], ["O", 0.4231, 0.1717, 0.6926], ["O", 0.3353, 0.377, 0.6778], ["O", 0.5676, 0.8369, 0.6273], ["O", 0.6752, 0.6394, 0.9859], ["Al", 0.5739, 0.5066, 0.5942], ["O", 0.1557, 0.0253, 0.8606], ["O", 0.0927, 0.5105, 0.5378], ["O", 0.5549, 0.9486, 0.5283], ["O", 0.641, 0.3765, 0.6006], ["O", 0.4325, 0.452, 0.598], ["O", 0.6055, 0.0503, 0.9508], ["O", 0.6542, 0.2977, 0.9507], ["O", 0.8269, 0.3414, 0.7382], ["Al", 0.8737, 0.4135, 0.7826], ["Hf", 0.2965, 0.3014, 0.9253], ["Hf", 0.3554, 0.7383, 0.8586], ["O", 0.2463, 0.9246, 0.941], ["O", 0.1515, 0.1798, 0.79], ["O", 0.7177, 0.3946, 0.8756], ["O", 0.1105, 0.6699, 0.4811], ["O", 0.2897, 0.6888, 0.9229], ["Hf", 0.0971, 0.5988, 0.6523], ["Al", 0.205, 0.3096, 0.7691], ["O", 0.747, 0.4603, 0.8031], ["O", 0.4855, 0.7268, 0.8143], ["Hf", 0.8854, 0.4607, 0.6948], ["O", 0.6158, 0.906, 0.7889], ["O", 0.1304, 0.3002, 0.8952], ["Hf", 0.7348, 0.8526, 0.6405], ["O", 0.0404, 0.0163, 0.9501], ["O", 0.894, 0.6087, 0.5364], ["O", 0.5469, 0.2263, 0.858], ["O", 0.7536, 0.1214, 0.7264], ["Al", 0.9493, 0.2869, 0.6204], ["O", 0.0335, 0.6763, 0.6034], ["O", 0.8396, 0.7763, 0.6041], ["O", 0.0193, 0.935, 0.609], ["O", 0.3884, 0.8681, 0.5746], ["Hf", 0.4637, 0.3135, 0.7169], ["O", 0.5994, 0.2851, 0.7624], ["Hf", 0.363, 0.0959, 0.6425], ["Al", 0.71, 0.2591, 0.7282], ["Al", 0.9598, 0.8994, 0.9371], ["O", 0.7852, 0.008, 0.6535], ["O", 0.8657, 0.8121, 0.9725], ["Al", 0.2095, 0.553, 0.7432], ["O", 0.6921, 0.1296, 0.5143], ["O", 0.1749, 0.8193, 0.556], ["O", 0.1953, 0.037, 0.6789], ["O", 0.7215, 0.7769, 0.5296], ["O", 0.5825, 0.6138, 0.757], ["O", 0.0088, 0.032, 0.7836], ["Al", 0.629, 0.5504, 0.8018], ["Hf", 0.5266, 0.9219, 0.9231], ["O", 0.4836, 0.0583, 0.6067], ["O", 0.9455, 0.6264, 0.6829], ["O", 0.8305, 0.9377, 0.8185], ["O", 0.4753, 0.2698, 0.5428], ["Hf", 0.1144, 0.0823, 0.736], ["O", 0.5499, 0.5892, 0.6373], ["O", 0.9335, 0.5869, 0.8285], ["Hf", 0.0626, 0.414, 0.8585], ["O", 0.3584, 0.3549, 0.8739], ["Al", 0.2178, 0.4885, 0.5624], ["O", 0.4922, 0.668, 0.554], ["O", 0.6886, 0.6529, 0.8347], ["O", 0.1619, 0.9207, 0.7429], ["Hf", 0.8084, 0.3227, 0.923], ["Al", 0.0677, 0.108, 0.8248], ["O", 0.7585, 0.174, 0.8968], ["Hf", 0.0915, 0.6846, 0.5425], ["Al", 0.2711, 0.0218, 0.9011], ["Al", 0.3671, 0.7187, 0.5731], ["O", 0.8345, 0.9859, 0.9326], ["O", 0.3617, 0.6934, 0.6284], ["O", 0.3699, 0.9091, 0.6637], ["O", 0.8628, 0.0108, 0.5557], ["O", 0.7313, 0.1522, 0.8144], ["O", 0.1564, 0.4204, 0.7358], ["O", 0.3199, 0.8813, 0.4928], ["O", 0.6512, 0.8275, 0.9523], ["O", 0.2533, 0.4651, 0.9401], ["O", 0.2021, 0.8171, 0.874], ["Hf", 0.0809, 0.081, 0.6337], ["O", 0.6291, 0.6382, 0.4792], ["O", 0.4996, 0.7927, 0.8839], ["Al", 0.1954, 0.7954, 0.9282], ["O", 0.2177, 0.0443, 0.6008], ["O", 0.7256, 0.7402, 0.6891], ["O", 0.7146, 0.1858, 0.6048], ["O", 0.9668, 0.3509, 0.8137], ["Al", 0.8479, 0.7356, 0.5523], ["O", 0.4902, 0.4815, 0.6994], ["Al", 0.8031, 0.0697, 0.603], ["Al", 0.4497, 0.7906, 0.6536], ["Al", 0.3812, 0.3228, 0.5787], ["Hf", 0.4182, 0.6988, 0.7593], ["Hf", 0.647, 0.305, 0.8248], ["Hf", 0.7278, 0.0203, 0.7795], ["Hf", 0.2266, 0.8678, 0.6879], ["Al", 0.9908, 0.9413, 0.5552], ["O", 0.9117, 0.3759, 0.5815], ["O", 0.1129, 0.7749, 0.6625], ["O", 0.0829, 0.0046, 0.5216], ["O", 0.6641, 0.9387, 0.875], ["O", 0.9111, 0.7514, 0.7583], ["O", 0.2109, 0.4882, 0.6185], ["Al", 0.7057, 0.3009, 0.6398], ["O", 0.3373, 0.3323, 0.989], ["Hf", 0.0586, 0.1469, 0.9166]]}, "structure_after_r2scan": {"lattice_angstrom": [[12.219, 0.0, 0.0], [0.0, 12.219, 0.0], [0.0, 0.0, 32.507]], "sites_fractional": [["In", 0.9858, 0.9781, 0.4682], ["In", 0.3291, 0.2239, 0.5007], ["In", 0.0387, 0.4885, 0.4731], ["In", 0.2333, 0.7518, 0.459], ["In", 0.4493, 0.9681, 0.4816], ["In", 0.7861, 0.2812, 0.4653], ["In", 0.5226, 0.5231, 0.449], ["In", 0.7494, 0.7517, 0.4568], ["As", 0.1529, 0.3523, 0.4293], ["As", 0.3879, 0.1287, 0.4292], ["As", 0.1156, 0.8831, 0.4154], ["As", 0.3645, 0.6264, 0.4165], ["As", 0.6344, 0.3691, 0.4174], ["As", 0.8839, 0.1296, 0.4237], ["As", 0.6069, 0.8847, 0.4242], ["As", 0.8889, 0.6165, 0.4248], ["In", 0.0115, 0.2593, 0.3779], ["In", 0.2551, 0.0114, 0.3773], ["In", 0.994, 0.7449, 0.3743], ["In", 0.2384, 0.4871, 0.3758], ["In", 0.498, 0.2466, 0.3748], ["In", 0.7469, 0.001, 0.3784], ["In", 0.5023, 0.7545, 0.3744], ["In", 0.7599, 0.509, 0.3747], ["As", 0.125, 0.125, 0.3289], ["As", 0.375, 0.375, 0.3289], ["As", 0.125, 0.625, 0.3289], ["As", 0.375, 0.875, 0.3289], ["As", 0.625, 0.125, 0.3289], ["As", 0.875, 0.375, 0.3289], ["As", 0.625, 0.625, 0.3289], ["As", 0.875, 0.875, 0.3289], ["In", 0.0, 0.0, 0.2819], ["In", 0.25, 0.25, 0.2819], ["In", 0.0, 0.5, 0.2819], ["In", 0.25, 0.75, 0.2819], ["In", 0.5, 0.0, 0.2819], ["In", 0.75, 0.25, 0.2819], ["In", 0.5, 0.5, 0.2819], ["In", 0.75, 0.75, 0.2819], ["As", 0.125, 0.375, 0.2349], ["As", 0.375, 0.125, 0.2349], ["As", 0.125, 0.875, 0.2349], ["As", 0.375, 0.625, 0.2349], ["As", 0.625, 0.375, 0.2349], ["As", 0.875, 0.125, 0.2349], ["As", 0.625, 0.875, 0.2349], ["As", 0.875, 0.625, 0.2349], ["In", 0.0, 0.25, 0.1879], ["In", 0.25, 0.0, 0.1879], ["In", 0.0, 0.75, 0.1879], ["In", 0.25, 0.5, 0.1879], ["In", 0.5, 0.25, 0.1879], ["In", 0.75, 0.0, 0.1879], ["In", 0.5, 0.75, 0.1879], ["In", 0.75, 0.5, 0.1879], ["As", 0.125, 0.125, 0.141], ["As", 0.375, 0.375, 0.141], ["As", 0.125, 0.625, 0.141], ["As", 0.375, 0.875, 0.141], ["As", 0.625, 0.125, 0.141], ["As", 0.875, 0.375, 0.141], ["As", 0.625, 0.625, 0.141], ["As", 0.875, 0.875, 0.141], ["In", 0.9982, 0.0041, 0.0916], ["In", 0.2539, 0.2403, 0.0905], ["In", 0.0111, 0.4898, 0.0968], ["In", 0.2512, 0.7485, 0.0937], ["In", 0.503, 0.9985, 0.0942], ["In", 0.7545, 0.2396, 0.0939], ["In", 0.4941, 0.5042, 0.0951], ["In", 0.7585, 0.7453, 0.0955], ["As", 0.1187, 0.3678, 0.0446], ["As", 0.3866, 0.1157, 0.0428], ["As", 0.1346, 0.8769, 0.0459], ["As", 0.3817, 0.6292, 0.043], ["As", 0.6146, 0.3669, 0.0535], ["As", 0.8565, 0.1077, 0.0413], ["As", 0.6437, 0.8812, 0.0514], ["As", 0.8858, 0.6134, 0.0522], ["In", 0.9486, 0.2768, 0.0062], ["In", 0.3003, 0.9553, 0.9986], ["In", 0.9976, 0.7465, 0.0068], ["In", 0.2693, 0.4795, 0.0034], ["In", 0.4986, 0.2661, 0.9972], ["In", 0.7336, 0.9635, 0.9828], ["In", 0.5399, 0.7448, 0.004], ["In", 0.7403, 0.4951, 0.013], ["O", 0.8335, 0.3861, 0.9795], ["O", 0.9003, 0.8267, 0.673], ["Al", 0.8498, 0.0205, 0.701], ["Al", 0.9308, 0.8774, 0.7821], ["O", 0.2219, 0.1325, 0.9286], ["Hf", 0.6123, 0.7909, 0.8379], ["Hf", 0.611, 0.5871, 0.6967], ["O", 0.3348, 0.0637, 0.5216], ["Hf", 0.3587, 0.4165, 0.8223], ["Al", 0.985, 0.7843, 0.6315], ["O", 0.2616, 0.6072, 0.5545], ["Hf", 0.807, 0.5322, 0.8666], ["O", 0.9256, 0.5025, 0.752], ["O", 0.4068, 0.0028, 0.8942], ["O", 0.333, 0.5435, 0.7704], ["O", 0.8397, 0.9276, 0.7418], ["O", 0.2926, 0.7633, 0.8031], ["O", 0.1933, 0.3801, 0.815], ["O", 0.2301, 0.5565, 0.6896], ["O", 0.3543, 0.3075, 0.7684], ["O", 0.1141, 0.6344, 0.7661], ["O", 0.0316, 0.4261, 0.6647], ["O", 0.7115, 0.3326, 0.5208], ["Al", 0.8663, 0.7194, 0.7058], ["Al", 0.1725, 0.7739, 0.7734], ["O", 0.1763, 0.2111, 0.7173], ["O", 0.7386, 0.4964, 0.6847], ["O", 0.9375, 0.2237, 0.9446], ["Hf", 0.1743, 0.3344, 0.6757], ["Al", 0.6212, 0.6493, 0.5323], ["O", 0.3277, 0.2168, 0.618], ["O", 0.6859, 0.9428, 0.5889], ["Al", 0.0843, 0.8758, 0.8551], ["O", 0.3354, 0.5599, 0.8586], ["Hf", 0.6283, 0.2279, 0.554], ["O", 0.7923, 0.6359, 0.912], ["O", 0.9621, 0.7926, 0.5375], ["O", 0.2777, 0.3464, 0.5451], ["O", 0.891, 0.4038, 0.4886], ["O", 0.4777, 0.7045, 0.7009], ["O", 0.9874, 0.0626, 0.6944], ["Hf", 0.5754, 0.1733, 0.9136], ["O", 0.6259, 0.2731, 0.6844], ["O", 0.2762, 0.7422, 0.7293], ["Hf", 0.3821, 0.5095, 0.6557], ["O", 0.9614, 0.8867, 0.8811], ["Hf", 0.8284, 0.4457, 0.5439], ["Al", 0.5263, 0.9133, 0.5853], ["O", 0.9266, 0.1248, 0.6129], ["Hf", 0.7195, 0.9518, 0.5247], ["Hf", 0.8058, 0.0202, 0.8718], ["O", 0.9594, 0.1137, 0.8635], ["Al", 0.2378, 0.5483, 0.9014], ["O", 0.8397, 0.3076, 0.6555], ["O", 0.4329, 0.2094, 0.939], ["O", 0.9091, 0.4173, 0.894], ["O", 0.1169, 0.5389, 0.8757], ["O", 0.5297, 0.4306, 0.8181], ["Hf", 0.2573, 0.9343, 0.5497], ["O", 0.059, 0.7754, 0.9476], ["O", 0.6853, 0.5418, 0.5606], ["Al", 0.9733, 0.6171, 0.7809], ["Al", 0.7499, 0.7167, 0.9523], ["O", 0.8269, 0.9066, 0.4791], ["O", 0.4379, 0.8657, 0.9751], ["O", 0.056, 0.8184, 0.8064], ["O", 0.0852, 0.2324, 0.6363], ["O", 0.4219, 0.1517, 0.6939], ["O", 0.3342, 0.359, 0.6789], ["O", 0.5658, 0.8161, 0.6282], ["O", 0.6717, 0.6325, 0.9866], ["Al", 0.5675, 0.4993, 0.5927], ["O", 0.1496, 0.0157, 0.8612], ["O", 0.0925, 0.4914, 0.5366], ["O", 0.5539, 0.9176, 0.5296], ["O", 0.6341, 0.3635, 0.5999], ["O", 0.429, 0.4356, 0.6007], ["O", 0.5991, 0.0403, 0.9499], ["O", 0.6399, 0.2857, 0.9511], ["O", 0.8246, 0.324, 0.7383], ["Al", 0.8689, 0.3979, 0.7828], ["Hf", 0.2886, 0.2917, 0.9271], ["Hf", 0.3489, 0.7226, 0.8588], ["O", 0.2431, 0.914, 0.9403], ["O", 0.1454, 0.1651, 0.79], ["O", 0.7088, 0.3867, 0.8765], ["O", 0.1068, 0.6542, 0.4806], ["O", 0.2812, 0.6751, 0.9227], ["Hf", 0.0958, 0.58, 0.6524], ["Al", 0.2019, 0.2923, 0.7691], ["O", 0.7417, 0.4443, 0.803], ["O", 0.4802, 0.7078, 0.8156], ["Hf", 0.8837, 0.4431, 0.6951], ["O", 0.6089, 0.8862, 0.7885], ["O", 0.1215, 0.2875, 0.8959], ["Hf", 0.7335, 0.8355, 0.6412], ["O", 0.0331, 0.0049, 0.9506], ["O", 0.8993, 0.5933, 0.5377], ["O", 0.537, 0.216, 0.8567], ["O", 0.7497, 0.1051, 0.7272], ["Al", 0.9461, 0.2684, 0.6205], ["O", 0.033, 0.6597, 0.6038], ["O", 0.838, 0.7584, 0.6048], ["O", 0.0168, 0.9166, 0.6097], ["O", 0.3891, 0.8392, 0.5753], ["Hf", 0.4605, 0.2946, 0.7181], ["O", 0.5987, 0.2669, 0.7633], ["Hf", 0.3599, 0.0752, 0.6441], ["Al", 0.7071, 0.2431, 0.7279], ["Al", 0.9526, 0.8905, 0.9355], ["O", 0.7822, 0.9914, 0.6544], ["O", 0.8602, 0.8061, 0.9718], ["Al", 0.2056, 0.5355, 0.7437], ["O", 0.6778, 0.108, 0.5169], ["O", 0.1709, 0.8007, 0.5543], ["O", 0.1919, 0.0194, 0.6797], ["O", 0.7219, 0.7585, 0.5302], ["O", 0.5779, 0.598, 0.7582], ["O", 0.0045, 0.0154, 0.7841], ["Al", 0.6237, 0.5339, 0.8027], ["Hf", 0.5199, 0.9115, 0.9226], ["O", 0.4764, 0.0342, 0.6073], ["O", 0.9429, 0.6086, 0.6826], ["O", 0.8238, 0.921, 0.8181], ["O", 0.47, 0.2549, 0.5445], ["Hf", 0.1104, 0.0653, 0.7366], ["O", 0.5498, 0.5712, 0.6392], ["O", 0.9284, 0.5697, 0.8285], ["Hf", 0.0552, 0.3996, 0.8584], ["O", 0.3489, 0.3429, 0.8757], ["Al", 0.2144, 0.4694, 0.5631], ["O", 0.4971, 0.6288, 0.5585], ["O", 0.6825, 0.6365, 0.8358], ["O", 0.1578, 0.9032, 0.7434], ["Hf", 0.798, 0.3118, 0.9234], ["Al", 0.0601, 0.0959, 0.8247], ["O", 0.7458, 0.1669, 0.8962], ["Hf", 0.0865, 0.6656, 0.5424], ["Al", 0.2661, 0.0146, 0.9015], ["Al", 0.369, 0.691, 0.5745], ["O", 0.8279, 0.9791, 0.9302], ["O", 0.36, 0.6722, 0.6295], ["O", 0.3669, 0.8899, 0.6646], ["O", 0.8588, 0.9934, 0.5569], ["O", 0.7265, 0.1262, 0.8172], ["O", 0.1544, 0.4028, 0.736], ["O", 0.3207, 0.8606, 0.4938], ["O", 0.6457, 0.8176, 0.9517], ["O", 0.2384, 0.4539, 0.9409], ["O", 0.1988, 0.807, 0.8736], ["Hf", 0.0777, 0.063, 0.6344], ["O", 0.6221, 0.6287, 0.4793], ["O", 0.4898, 0.7829, 0.8839], ["Al", 0.1906, 0.7851, 0.9277], ["O", 0.2164, 0.0227, 0.6021], ["O", 0.7229, 0.7233, 0.69], ["O", 0.711, 0.1715, 0.6044], ["O", 0.9591, 0.3329, 0.8144], ["Al", 0.8474, 0.7183, 0.5532], ["O", 0.4899, 0.4629, 0.7016], ["Al", 0.7981, 0.0534, 0.6039], ["Al", 0.4465, 0.7714, 0.6541], ["Al", 0.3782, 0.3079, 0.5827], ["Hf", 0.4138, 0.6815, 0.7601], ["Hf", 0.6434, 0.2905, 0.8255], ["Hf", 0.7204, 0.0007, 0.7789], ["Hf", 0.223, 0.8501, 0.6888], ["Al", 0.9877, 0.9247, 0.5561], ["O", 0.9113, 0.3562, 0.5807], ["O", 0.1106, 0.7565, 0.6633], ["O", 0.0801, 0.9904, 0.5233], ["O", 0.655, 0.9255, 0.8745], ["O", 0.9074, 0.7342, 0.7584], ["O", 0.2052, 0.4687, 0.6189], ["Al", 0.7007, 0.2886, 0.6392], ["O", 0.3467, 0.337, 0.9885], ["Hf", 0.0501, 0.1343, 0.9165]]}, "definitions": "The barrier for holes is the channel's valence edge less the insulator's, and that for electrons is the insulator's conduction edge less the channel's. By our own rule, the glass's valence edge passes over one filled level for every 20 anions, which in oxides usually puts it 0.2 to 0.7 eV under the highest, and with nitrogen can put it further. Its conduction edge passes over up to as many empty levels that are spread over fewer than ten atoms.", "run_times": ["r²SCAN and HSE06 on the channel's crystal in our DFT code (8 atoms): 52 s on 16 vCPUs (AMD EPYC).", "melt, quench and vibrations of the glass with PET-MAD, 6 runs (110 atoms): 1,183 to 3,055 s each on 4 vCPUs (AMD EPYC, Intel Xeon).", "r²SCAN relaxation of the glass in our DFT code, 6 runs (110 atoms): 103 to 421 s each on 16 vCPUs (AMD EPYC, Intel Xeon).", "levels of the glass in our DFT code, once with HSE06 and twice with dielectric-dependent PBE0, 6 runs (110 atoms): 289 to 497 s each on 16 vCPUs (AMD EPYC).", "melt and quench of the insulator on the channel with PET-MAD, 10 runs (265 atoms): 637 to 1,677 s each on 16 vCPUs (AMD EPYC, Intel Xeon).", "r²SCAN relaxation of the stack in our DFT code, 10 runs (265 atoms): 443 to 1,024 s each on 16 vCPUs (AMD EPYC, Intel Xeon)."]}